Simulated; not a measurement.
{"step": "SiClI2* → SiI2* + Cl*", "face": "CoSi₂(110)", "about": "Part of a network of reactions for the thermal atomic layer deposition of CoSi2 on itself. The slab was cut from the crystal at rev-vdW-DF2's lattice (a = 5.349 Å), and is 7.6 Å thick, with its lowest 60% of atoms held and Co and Si outermost. In rev-vdW-DF2 its surface energy is 16% above that of the lowest face that was tried, (111), at chemical potentials midway between those of the film's equilibria with its two neighbouring solids. In rev-vdW-DF2's tests of this slab with Cl, CO and an adatom, a finer k-mesh than the energies' moved an energy of adsorption by up to 0.03 eV (1.8%), a wider cell (where the site was the same) by 0.02 eV (1.3%), and more held layers by 0.03 eV (1.8%), where the percentages are of those energies' mean size.", "method": "Plane-wave PAW DFT in our DFT code. rev-vdW-DF2 made the structures and vibrations, from starts that learned potentials proposed, and r²SCAN+rVV10, optB88-vdW and RPBE are single points on those structures. optB88-vdW is close kin to rev-vdW-DF2, so their agreement shows little, and RPBE has no dispersion, so it binds large fragments too weakly. A star marks what is adsorbed. Each fragment is alone in its cell on a clean face, where a film that grows is crowded and rough. Energies are electronic, with no zero-point energy unless they say so. The slab is Co30Si60, with its lowest 54 atoms held, in a cell of 1.21 nm² by 25 Å, with a dipole correction. Its k-mesh is 2×2 shifted for structures and 3×3 shifted for energies, which are extrapolated from a Gaussian smearing of 0.2 eV. Each energy had a search for lower electronic states. rev-vdW-DF2's also tested for a magnet, and the other methods have spin only where it found one. Wavenumbers are with the slab held still, so by the reduced mass the stretch of a bond to one of its atoms is too low, by up to about half where that atom is much the lighter. Reactants and products are each at their lowest found, and apart, from runs that aren't among those timed here. Atoms count as bonded within 1.22 times the sum of their covalent radii plus 0.1 Å, and hollows of different stacking aren't told apart.", "search": "The learned potential PET-MAD began 18 scans and 40 guesses with the bonds half made, and refined the lowest, which it also tried at 24 other places. Another learned potential climbed from 32 copies of the lowest tops. DFT tried 4 of the lowest paths, and a lower one may exist. Moves between sites and conformers are taken to be faster than the step. One calculator jumped between all these structures, which is the likely cause of any warning on its trajectory's energy.", "known_errors": ["Against 15 barriers of small molecules on Ru, Rh, Ir and NiAl, derived from measurements (three are those of functionals that match molecular beams, one of them RPBE), the mean absolute error was 0.41 eV (46% of the mean size) in rev-vdW-DF2, 0.50 (55%) in r²SCAN+rVV10, 0.35 (39%) in optB88-vdW and 0.16 (18%) in RPBE. On average rev-vdW-DF2 put the 7 from the gas 0.56 eV (77%) too low, the 5 splittings on the surface 0.29 eV (31%) too low and the 3 recombinations 0.28 eV (22%) too high. In rev-vdW-DF2, 29 differences between them of over 0.2 eV (0.87 on average) were 58% off, and 86% had the right sign. So rev-vdW-DF2 missed our pass mark (0.2 eV and 25%, with differences under 50% off and 85% right in sign). RPBE met it. Trends between faces are barely tested. No measured case had a halogen, a precursor or a large ligand, or was on Mo or a silicide.", "A random 162 steps were searched again on PET-MAD alone, about three times as hard and from another seed. In rev-vdW-DF2 its top was over 0.1 eV lower (about 14% of a typical barrier) in 24, and that much higher in 11. Only 10 of the lower ones were converged saddles that lead to the products, and those were at most 0.5 eV lower.", "As a test of the program alone, VASP made r²SCAN+rVV10 single points on the same structures for 1099 steps of smaller fragments without spin. Its barriers differed from our DFT code's by a mean 0.004 eV (0.6% of their mean size), and by at most 0.03."], "outcome": "The top is a saddle that was converged on DFT's forces, with a negative curvature along its mode. DFT relaxations from its two sides gave the structures before and after it. Those could stop at 0.05 eV/Å, so either may be a shelf and no true minimum.", "top_above_the_reactants_eV": {"rev-vdW-DF2": 0.4, "r²SCAN+rVV10": 0.51, "optB88-vdW": 0.38, "RPBE": 0.37, "range": "0.14 eV, 34% of their mean size (0.13 eV without RPBE)"}, "reaction_energy_eV": {"rev-vdW-DF2": 0.03, "r²SCAN+rVV10": 0.05, "optB88-vdW": 0.08, "RPBE": 0.12, "range": "0.09 eV, of values near zero (0.05 eV without RPBE)", "signs": "too near zero to tell"}, "rates": {"about": "By transition-state theory, at kT/h over the highest in free energy of the top and the two sides, with no tunnelling, diffusion or count of equivalent paths. Where two fragments meet, a constant is per site, and is to be multiplied by both coverages. The adsorbate's atoms vibrate harmonically on a rigid slab, with imaginary modes and those under 50 cm⁻¹ raised to that, which understates the entropy of what is loosely bound.", "°C": [200, 300, 400], "forward": {"rev-vdW-DF2_zero_point_change_to_the_top_eV": -0.02, "rev-vdW-DF2_prefactor_over_the_top_at_300_°C_per_s": "2.8e+12", "log10_rate_constant_per_s": {"rev-vdW-DF2": [8.3, 9.0, 9.6], "r²SCAN+rVV10": [7.1, 8.1, 8.7], "optB88-vdW": [8.5, 9.2, 9.7], "RPBE": [8.6, 9.3, 9.8], "range": [1.5, 1.2, 1.1], "range_without_RPBE": [1.4, 1.1, 1.0]}}, "backward": {"rev-vdW-DF2_zero_point_change_to_the_top_eV": -0.01, "rev-vdW-DF2_prefactor_over_the_top_at_300_°C_per_s": "3.1e+12", "log10_rate_constant_per_s": {"rev-vdW-DF2": [8.6, 9.3, 9.8], "r²SCAN+rVV10": [7.6, 8.4, 9.1], "optB88-vdW": [9.3, 9.9, 10.3], "RPBE": [9.8, 10.3, 10.6], "range": [2.2, 1.9, 1.5], "range_without_RPBE": [1.7, 1.5, 1.2]}}}, "in_rev-vdW-DF2": {"apart": {"SiClI2*": "Si to 1 Co and 1 Si; I to 1 Si; I to 1 Co", "Cl*": "Cl to 1 Co and 1 Si", "SiI2*": "I to 1 Co (×2); Si to 1 Co and 2 Si"}, "along_the_path": {"before": {"eV_against_the_top_on_the_structures_mesh": -0.32, "parting_Cl1–Si2_Å": 2.1, "bonded": "Si to 1 Co; I to 1 Co"}, "top": {"eV_against_the_top_on_the_structures_mesh": 0.0, "parting_Cl1–Si2_Å": 2.6, "bonded": "Cl to 1 Si; Si to 1 Co and 1 Si; I to 1 Co"}, "after": {"eV_against_the_top_on_the_structures_mesh": -0.28, "parting_Cl1–Si2_Å": 4.23, "bonded": "Cl to 1 Si; Si to 1 Co and 1 Si; I to 1 Co"}}, "at_the_top": {"bonds_to_the_slab_Å": {"Cl1–Si(s)": [2.36], "Si2–Co(s)": [2.18], "Si2–Si(s)": [2.72], "I4–Co(s)": [2.65]}, "own_bonds_Å": {"Cl1–Si2": 2.6, "Si2–I3": 2.48, "Si2–I4": 2.68}, "bader_charge_e": -0.35, "bader_charges_e": {"Cl1": -0.64, "Si2": 0.93, "I3": -0.4, "I4": -0.25}, "work_function_eV": {"clean": 5.09, "with_it": 4.98}, "d_band_centre_of_the_bonded_atoms_when_clean_eV": -1.17, "largest_move_of_a_slab_atom_Å": 0.28, "wavenumbers_cm-1": "104i 25 33 37 65 91 94 101 132 199 250 411", "structure_Å": "Cl1 0.00 0.00 2.07; Si2 2.60 0.09 2.08; I3 2.84 -1.09 4.25; I4 2.34 2.69 2.69; Si(s) -1.07 0.07 -0.03; Co(s) 3.40 -0.30 0.09; Si(s) 1.67 1.10 -0.27; Co(s) 2.19 3.23 0.10"}}, "run_times": ["a search for a fragment's poses with the learned potential PET-MAD (94 atoms): 758 s on 16 vCPUs (AMD EPYC).", "a search for a step's saddles with the learned potential PET-MAD (94 atoms): 2,459 s on 16 vCPUs (AMD EPYC).", "rev-vdW-DF2 search for a saddle and its ends in our DFT code, with the learned potential PET-MAD choosing the steps, 2 runs (94 atoms): 684 to 879 s each on 16 vCPUs (AMD EPYC, Intel Xeon).", "rev-vdW-DF2 relaxation of a slab in our DFT code (90 atoms): 25 s on 16 vCPUs (AMD EPYC).", "rev-vdW-DF2 single point on a slab in our DFT code, with a search for lower electronic states, 3 runs (90 to 94 atoms): 59 to 470 s each on 16 vCPUs (AMD EPYC, Intel Xeon).", "r²SCAN+rVV10 single point on a slab in our DFT code, with a search for lower electronic states, 2 runs (90 to 94 atoms): 132 to 298 s each on 16 vCPUs (AMD EPYC, Intel Xeon).", "optB88-vdW single point on a slab in our DFT code, with a search for lower electronic states, 2 runs (90 to 94 atoms): 72 to 154 s each on 16 vCPUs (AMD EPYC, Intel Xeon).", "RPBE single point on a slab in our DFT code, with a search for lower electronic states, 2 runs (90 to 94 atoms): 38 to 47 s each on 16 vCPUs (AMD EPYC).", "searches for saddles and their ends with a learned potential, and not DFT (94 atoms): 15 s on one shared H100.", "rev-vdW-DF2 force constants of an adsorbate by finite differences in our DFT code (94 atoms): 317 s on 16 vCPUs (AMD EPYC)."]}